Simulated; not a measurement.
{"property": "core-level binding energies and their shifts (XPS)", "surface": "bare Cu(111)", "species": "SbCl3 (antimony trichloride), adsorbed whole. Its Sb is bonded to 1 Cu of the surface; 2 of its Cl are each bonded to 1 Cu of the surface.", "structure_from": "r²SCAN+rVV10 in our DFT code relaxed it, after a search with a learned potential. It's the lowest structure found in which the adsorbate stays whole, but the search also met a lower product of a reaction. In that functional it lies at -1.04 eV from the clean slab and the free adsorbate.", "series": ["Core levels after adsorption of compounds of Sb on bare Cu(111), changing the ligands", "Core levels after adsorption of the compounds MCl3 on bare Cu(111), changing the central atom M", "Core levels after adsorption of SbCl3 on the metals, nitrides and oxides that meet in selective deposition, changing the surface"], "slab": "The slab was cut from the bulk crystal, with 4 atomic layers. The lowest 2 are held at the bulk's places. Here its cell has 64 Cu, Sb and 3 Cl in all, on 0.88 nm², which makes 1.14 of the added species per nm².", "definition": "A binding energy is the energy that takes one electron out of that atom's core shell, with the other electrons relaxed and the nuclei held, as in the main line of an X-ray photoelectron spectrum (XPS). It counts from the Fermi level. For a shift from a gas, the clean face's work function is added. A shift is this line less the other, so that a positive one is a higher binding energy. Its initial-state part is the change in the depth of the shell's Kohn–Sham level without a hole, and its final-state part is the rest, which is negative where the hole is better screened. Satellites, multiplets and vibrations are left out.", "method": "Plane-wave PAW DFT in VASP 6.6.1, in r²SCAN, RPBE and PBEsol, all on that one structure, with a cutoff of 450 eV, real-space projectors, Gaussian smearing of 0.15 eV, a shifted 4×4 mesh, and the Coulomb kernel cut off across the vacuum. The PAW files are Cu, Sb_d_GW and Cl_GW. Each energy is the difference of two self-consistent total energies, with and without the hole (ΔSCF). The hole is spherical and has no spin, and the rest of the core is frozen. The runs have no spin. The electron goes to the Fermi level. Our own classical correction, for a charge and its mirror image with the calculated dipole, takes out the repulsion of the hole's periodic images. Charges are Bader's, from critic2, and count the hole's own. They're only a rough guide to a shift, since a hole makes its atom's basin swell, and the border between two atoms of one element moves easily. So a species' gain of Bader electrons overstates what the hole draws from the slab, most of all where its atom is bonded to the surface. A bond here is a distance within about 0.4 Å of the sum of two covalent radii.", "scale": "The calculation gives only differences, so each functional is made to match one measured line of each element, which no shift depends on: Sb 3d5/2 at 528.2 eV from the Fermi level in antimony (as given by the X-Ray Data Booklet); Cl 2p3/2 at 207.39 eV in HCl gas (as given by Beach, 1985); Cu 2p3/2 at 932.7 eV from the Fermi level in copper (as given by the X-Ray Data Booklet).", "known_errors": "Our lab check was on faces of metals, clean and with atoms or small molecules. r²SCAN missed 19 measured shifts of the substrate's own top atoms by 0.07 eV on average, or 20% of their mean size (RPBE by 0.06 eV and PBEsol by 0.06 eV), and by 0.1 at most, and had the right sign in 15 of the 15 of 0.2 eV or more. It missed 34 binding energies by 0.20 eV on average, or 0.05% (RPBE by 0.26 eV and PBEsol by 0.27 eV), and by 0.7 at most. In a change of those from one species or surface to another it missed by 0.29 eV, or 23% of the changes' mean size. That met our own marks. It had no case like this one, with such a species on this sort of substrate, so these values' errors may be larger. The scale of Sb is set in a metallic crystal, and carries over to other materials less well. On such scales r²SCAN's binding energies of gases were off from measurements by -0.1 to +0.1 eV for Sn, -1.2 to -0.3 eV for Ti, -1.1 to -0.3 eV for Cr, +0.3 to +0.4 eV for Fe and +0.2 to +0.9 eV for Co (at most 0.3%), and no other element was tested. A distance between such a line and another element's has that error too, and shifts between like compounds should be surer. On the molecules by which we chose the PAW files, r²SCAN's shifts differed on average from those of all-electron PySCF, whose whole core relaxes, by 0.01 eV for Sb (0%; 3 molecules; 0.03 eV in the final-state part alone), 0.09 eV for Cl (3%; 7 molecules; 0.03 eV in the final-state part alone) and 0.09 eV for Cu (16%; 3 molecules; 0.10 eV in the final-state part alone). In tests on Al, Cu or Ru, a line moved by 0.02 eV on average and 0.07 at most with the holes twice as far apart, at the same coverage (6 holes, in PBEsol); by 0.01 eV on average and 0.02 at most with a finer k-mesh (6 holes, in PBEsol); by 0.04 eV on average and 0.14 at most with a cutoff of 600 eV and exact projectors (6 holes, in r²SCAN). At the top of a tall species the holes' distance moved one by 0.11 eV. No thicker slab of a metal was tested. No shift of a surface species from a free molecule was checked against measurements, and such a one also has the error of the face's vacuum level. The lines are for this coverage, and include the field of the species in the other cells. In three PBEsol tests outside metals, a quarter of the coverage moved a line by 0.14 to 0.37 eV, or 14 to 27% of the species' change to the vacuum level. A line also depends on its structure: bonds 0.02 Å shorter moved one molecule's Hf 4f by 0.22 eV.", "substrate": {"about": "Its own lines are of a hole in a supercell of 64 atoms of the bulk crystal, at the slab's calculated lattice. The scales' crystals have lattices of their own, so even a pure metal's line can differ a little from the one that sets its scale.", "binding_energy_eV": {"Cu 2p3/2": {"r²SCAN": 932.8, "RPBE": 932.81, "PBEsol": 932.81}}, "clean_face's_work_function_eV": {"r²SCAN": 4.85, "RPBE": 4.61, "PBEsol": 4.92}, "work_function_with_the_species_in_r²SCAN_eV": 5.25}, "lines": [{"line": "Sb 3d5/2", "atom": "Sb1", "which_is": "Sb in SbCl3, bonded to 3 Cl, and to Cu of the surface", "atoms_like_it_with_itself": 1, "bond_lengths_ang": {"Cl": [2.4, 2.45, 2.45], "surface Cu": [2.54]}, "height_over_the_clean_face's_outermost_heavy_atom_ang": 2.4, "binding_energy_eV": {"r²SCAN": 529.61, "RPBE": 529.56, "PBEsol": 529.57}, "in_r²SCAN": {"bader_charge_without_and_with_the_hole_e": [1.41, 1.17], "species'_gain_of_bader_electrons_with_the_hole": 1.08, "correction_for_the_hole's_images_already_included_eV": 0.0}}, {"line": "Cl 2p3/2", "atom": "Cl2", "which_is": "Cl in SbCl3, bonded to Sb, and to Cu of the surface", "atoms_like_it_with_itself": 2, "bond_lengths_ang": {"Sb": [2.45], "surface Cu": [2.55]}, "height_over_the_clean_face's_outermost_heavy_atom_ang": 2.6, "binding_energy_eV": {"r²SCAN": 198.5, "RPBE": 198.49, "PBEsol": 198.5}, "in_r²SCAN": {"bader_charge_without_and_with_the_hole_e": [-0.54, -0.02], "species'_gain_of_bader_electrons_with_the_hole": 0.72, "correction_for_the_hole's_images_already_included_eV": -0.01}}, {"line": "Cl 2p3/2", "atom": "Cl3", "which_is": "Cl in SbCl3, bonded to Sb", "atoms_like_it_with_itself": 1, "bond_lengths_ang": {"Sb": [2.4]}, "height_over_the_clean_face's_outermost_heavy_atom_ang": 4.8, "doubt": "The hole draws much of an electron from the slab, although it lies over 4 Å above the surface. That state may be weak in a spectrum, whose main line would then lie higher.", "binding_energy_eV": {"r²SCAN": 197.86, "RPBE": 197.91, "PBEsol": 197.9}, "in_r²SCAN": {"bader_charge_without_and_with_the_hole_e": [-0.52, 0.01], "species'_gain_of_bader_electrons_with_the_hole": 0.82, "correction_for_the_hole's_images_already_included_eV": -0.11}}, {"line": "Cu 2p3/2", "atom": "Cu4", "which_is": "surface Cu bonded to 9 Cu, and to Sb of the species", "atoms_like_it_with_itself": 1, "bond_lengths_ang": {"Cu": "2.47 to 2.58", "species Sb": [2.54]}, "height_over_the_clean_face's_outermost_heavy_atom_ang": 0.0, "binding_energy_eV": {"r²SCAN": 933.11, "RPBE": 933.1, "PBEsol": 933.09}, "shifts": [{"from": "the substrate's own line", "eV": {"r²SCAN": 0.31, "RPBE": 0.29, "PBEsol": 0.28}, "initial-state_part_in_r²SCAN_eV": 0.35, "final-state_part_in_r²SCAN_eV": -0.04}], "in_r²SCAN": {"bader_charge_without_and_with_the_hole_e": [-0.13, 0.36], "correction_for_the_hole's_images_already_included_eV": 0.0}}, {"line": "Cu 2p3/2", "atom": "Cu5", "which_is": "surface Cu bonded to 9 Cu, and to Cl of the species", "atoms_like_it_with_itself": 2, "bond_lengths_ang": {"Cu": "2.51 to 2.58", "species Cl": [2.53]}, "height_over_the_clean_face's_outermost_heavy_atom_ang": 0.1, "binding_energy_eV": {"r²SCAN": 932.65, "RPBE": 932.64, "PBEsol": 932.65}, "shifts": [{"from": "the substrate's own line", "eV": {"r²SCAN": -0.15, "RPBE": -0.17, "PBEsol": -0.16}, "initial-state_part_in_r²SCAN_eV": -0.24, "final-state_part_in_r²SCAN_eV": 0.09}], "in_r²SCAN": {"bader_charge_without_and_with_the_hole_e": [0.08, 0.58], "correction_for_the_hole's_images_already_included_eV": 0.0}}], "agreement_of_the_functionals": {"shifts_whose_sign_they_agree_on": 2, "shifts_whose_sign_they_disagree_on": 0, "their_mean_span": "0.02 eV, or 9% of the shifts' mean size"}, "clean_face's_top_atoms'_binding_energies_in_r²SCAN_eV": ["Cu bonded to 9 Cu, 0.0 Å deep: 932.48", "Cu bonded to 12 Cu, 2.0 Å deep: 932.77"], "structure": {"about": "In Å, with z along the outward normal. The atoms with lines are numbered, and the rest of the species and the slab's nearest atoms follow.", "cell_ang": [[10.07, 0.0, 0.0], [-5.035, 8.721, 0.0], [0.0, 0.0, 21.0]], "atoms": ["Sb1 0.00 0.00 0.00", "Cl2 2.37 -0.64 0.12", "Cl3 -0.51 -0.22 2.34", "Cu4 -0.51 -0.25 -2.48", "Cu5 0.79 1.98 -2.38", "Cl 0.60 2.37 0.11", "Cu -1.72 0.49 -4.50", "Cu -0.47 -1.70 -4.50", "Cu 0.81 0.49 -4.44", "Cu -1.74 -2.43 -2.46", "Cu -3.01 -0.23 -2.46", "Cu 2.05 4.15 -2.47", "Cu -0.48 4.15 -2.47", "Cu -0.46 2.66 -4.47", "Cu -1.76 1.95 -2.47", "Cu 2.05 2.67 -4.47", "Cu 0.77 -2.44 -2.48", "Cu 3.32 1.96 -2.48", "Cu 2.07 -0.24 -2.39", "Cu -1.72 6.29 -2.47", "Cu -5.49 -0.23 -2.47", "Cu -2.98 -1.69 -4.48", "Cu -2.98 7.03 -4.48", "Cu 0.80 4.84 -4.49"]}, "run_times": ["the ground state of a slab in VASP, in PBEsol and then RPBE and then r²SCAN (68 atoms): 1,485 s on 16 vCPUs (AMD EPYC).", "a core hole of a slab in VASP, in PBEsol and then RPBE and then r²SCAN, 5 runs (68 atoms): 1,626 to 3,513 s each on 16 vCPUs (AMD EPYC)."]}